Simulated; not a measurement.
{"formula": "Na6CaCl8", "space_group": "Fm-3m", "property": "band gap under pressure", "method": {"name": "r²SCAN, from cells of slightly less and more volume with the shape and atoms relaxed, at 0 K", "program": "dft", "known_error": "In our tests of r²SCAN on nine mostly stiff crystals without moments, the gap's dE/d ln V was on average 1.0 eV from the measured one and its dE/dP 7 meV per GPa, though a soft crystal's error per GPa can be many times that."}, "notes": ["The remaining notes are on the crystal's structure and ground state.", "The gap of a halide in r²SCAN is typically 25 to 35% too narrow, by our tests."], "values": {"gap_slope_with_pressure_meV_per_GPa": 165, "gap_slope_with_log_volume_eV": -3.67, "least_direct_gap_slope_with_log_volume_eV": -3.67, "hydrostatic_bulk_modulus_GPa": 22.2}, "structure": {"cell": {"a": 11.278}, "sites": [["Na", "24d", 0, 0.25, 0.25], ["Ca", "4a", 0, 0, 0], ["Cl", "8c", 0.25, 0.25, 0.25], ["Cl", "24e", 0.2408, 0, 0]], "relaxed_in": "r²SCAN", "starting_structure": "a calculated one from the Alexandria database"}, "ground_state": {"method": "r²SCAN", "program": "dft", "energy_above_hull_meV_per_atom": 5, "band_gap_eV": 6.08, "magnetic_order": "none"}, "notes_on_the_results": {"notes": ["With 2% less and more volume (steps of 0.02 in ln V), and the shape and atoms relaxed, the pressure changes by +0.47 and −0.42 GPa, which is a bulk modulus of 22.2 GPa.", "The r²SCAN gap changes by +74 meV when squeezed and by −72 meV when stretched, so dE/d ln V is −3.67 eV and dE/dP is 165.5 meV per GPa.", "The gap stays direct, so the least direct gap has nearly the same slope."]}, "run_times": {"this_property": ["r²SCAN relaxation in a fixed cell, 3 runs (15 atoms, 5×5×5 k-mesh): from 4 s to 8 s (both of those: 3 steps) on 16 vCPUs, summing to 18 s.", "r²SCAN single point with band energies, 3 runs (15 atoms, 3×3×3 k-mesh, bands at 8 k-points): 6 to 7 s each on 4 vCPUs, summing to 20 s.", "Together these used 6.1 vCPU-minutes."]}}